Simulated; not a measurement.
{"formula": "Ni6PdAl", "space_group": "P4/mmm", "property": "electric field gradients and quadrupole couplings", "method": {"name": "r²SCAN", "program": "our DFT code", "known_error": "In our tests on 74 crystals, none a known magnet or with a U, 83 quadrupole couplings lay typically 10% from the measured ones, but small ones can be far off, and in four salts with nearly degenerate d orbitals Fe's Mössbauer splittings were mostly 1.6 to 3 times too large."}, "notes": ["The gradients are for atoms at rest. Vzz is the tensor's principal value of largest size. A coupling is the size of eQVzz/h, for the isotope's tabulated quadrupole moment Q (Stone, IAEA, INDC(NDS)-0833, 2021). A site's number counts its element's sites in the structure's order.", "The gradient at Pd is what is left of large parts that cancel. In our repeats of gradients over 0.3 × 10²¹ V/m² that passed our other checks, our DFT code's and VASP's sizes differed by over a quarter at 3 of 36 sites of Pd and 12 of 55 of Pt.", "The gradients are those of the magnetic state, whose order, uneven filling of the orbitals or slight distortion can give a site a gradient or an asymmetry that the structure's symmetry forbids. Where it makes a site's atoms differ, the largest is given. An NQR line leaves out the hyperfine field of that order, which would split it.", "The remaining notes are on the crystal's structure and ground state.", "r²SCAN can give a metal moments that are too large, or that the real one lacks, and can choose the wrong order."], "caution": "Some of these results are doubtful; see the notes after them.", "structure": {"cell": {"a": 3.574, "c": 7.112}, "sites": [["Ni", "1a", 0, 0, 0], ["Ni", "1b", 0, 0, 0.5], ["Ni", "4i", 0, 0.5, 0.2574], ["Pd", "1c", 0.5, 0.5, 0], ["Al", "1d", 0.5, 0.5, 0.5]], "relaxed_in": "r²SCAN", "starting_structure": "a calculated one from the Materials Project"}, "values": {"sites": {"Ni1": {"Vzz_1e21_V_per_m2": 1.02, "asymmetry": 0.0, "isotope": "61Ni", "quadrupole_coupling_size_MHz": 3.98, "highest_NQR_line_MHz": 1.99}, "Ni2": {"Vzz_1e21_V_per_m2": -0.45, "asymmetry": 0.0, "isotope": "61Ni", "quadrupole_coupling_size_MHz": 1.78, "highest_NQR_line_MHz": 0.888}, "Ni3": {"Vzz_1e21_V_per_m2": 1.25, "asymmetry": 0.92, "isotope": "61Ni", "quadrupole_coupling_size_MHz": 4.91, "highest_NQR_line_MHz": 2.78}, "Pd": {"Vzz_1e21_V_per_m2": -1.87, "asymmetry": 0.0, "isotope": "105Pd", "quadrupole_coupling_size_MHz": 29.8, "highest_NQR_line_MHz": 8.95}, "Al": {"Vzz_1e21_V_per_m2": -0.33, "asymmetry": 0.0, "Vzz_axis": "along c", "isotope": "27Al", "quadrupole_coupling_size_MHz": 1.19, "highest_NQR_line_MHz": 0.356}}}, "ground_state": {"method": "r²SCAN", "program": "our DFT code", "energy_above_hull_meV_per_atom": 96, "magnetic_order": "ferromagnetic"}, "notes_on_the_results": {"notes": ["By Löwdin's projections, Al's p orbital along the axis of Vzz holds 0.92 electrons, and the two across it 0.87 each on average. These counts move charge from anions to cations, so they compare only between sites with like neighbours, and to about 0.03 electron. In our tests an imbalance of under 0.2 electron followed the gradient poorly.", "The gradient at Ni1, Ni2 and Ni3 is less sure than the known error says. In our repeats of gradients over 0.3 × 10²¹ V/m² that passed our other checks, our DFT code's and VASP's sizes differed by over a quarter at 17 of 48 sites of Ni and 12 of 44 of Ir, against 4% of all others.", "At Ni1, Ni2, Ni3 and Pd, a coarser mesh of k-points may change the gradient by up to a quarter, or by 0.04 × 10²¹ V/m² where it is small.", "Where the asymmetry is near 1, Vzz's sign and axis say little."]}, "run_times": {"this_property": ["Our DFT code, r²SCAN single point with electric field gradients, 2 runs (8 atoms, spin-polarised): 43 s (1,944 k-points) and 81 s (4,096 k-points) on 16 vCPUs (AMD EPYC).", "Our DFT code, r²SCAN single point (8 atoms, 968 k-points, spin-polarised): 1.8 min on 4 vCPUs (AMD EPYC).", "Together these used 40 vCPU-minutes."]}}